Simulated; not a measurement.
{"formula": "ZnSe", "space_group": "F-43m", "property": "the optical frequencies, with the atoms that move in each", "method": {"name": "lattice dynamics at Γ, starting from the crystal as relaxed in PBEsol", "program": "our DFT code", "run_in": "PBEsol", "as_run": ["Our DFT code calculated the vibrations at Γ by perturbation theory in PBEsol, for the relaxed crystal."], "in_general": "The harmonic frequencies at the zone centre of the primitive cell are calculated in the ground state's own method and magnetic order, for a metal or an insulator. They leave out the longitudinal shift, anharmonicity and the rest of the zone, so they can't show that a crystal is stable. Against 15 or more crystals' measurements, r²SCAN's and HSE06's highest frequency was typically 2 or 3% off, more if soft. Our DFT code gives the force constants, or VASP the forces on displaced atoms, from which our own scripts take them. The scripts impose the crystal's symmetry and the acoustic sum rule, and find the modes."}, "notes": ["Our DFT code calculated the vibrations at Γ by perturbation theory in PBEsol, for the relaxed crystal."], "values": {"lowest_optical_vibration_at_Γ_in_cm⁻¹": 209, "highest_vibration_at_Γ_without_the_longitudinal_shift_in_cm⁻¹": 209}, "structure": {"cell": {"a": 5.634}, "sites": [["Zn", "4a", 0, 0, 0], ["Se", "4c", 0.25, 0.25, 0.25]], "relaxed_in": "PBEsol", "starting_structure": "a measured one from the Crystallography Open Database"}, "notes_on_the_results": {"notes": ["Optical vibrations at Γ in cm⁻¹: 209 (×3). Its kinetic energy is 55% Zn and 45% Se. In a polar crystal these are the transverse frequencies.", "Each element's frequency in cm⁻¹, if one of its atoms moved in every primitive cell, all in step, with the other atoms held, as a root mean square over sites and directions: Zn 154 and Se 140. That leaves out the forces between an atom and its own copies, the nearest 4.0 Å away, so an atom that moved alone could be far faster. The root mean square of all the frequencies at Γ, with the three acoustic ones as zero, is 148 cm⁻¹."]}, "run_times": {"this_calculation": ["Our DFT code, PBEsol DFPT Γ-point phonons with their ground state (2 atoms, 8×8×8 k-mesh): 4 s on 4 vCPUs (Intel Xeon)."]}}